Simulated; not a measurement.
{"series": "Responses to fields and strains: ZrO2 with 1 X on cation sites and 1 W on cation sites, in a cell of 32 formula units, stress-free", "what_changes": "the element X", "about": "These values are gathered from the members' own records, and the series may have further members that aren't given here. A pair of members is compared in the methods that have both. The methods disagree on it if two put it in opposite orders, each by more than any stated margin, and it's otherwise too close to tell if one is within that margin. Signs are counted likewise. A percentage is null where the mean size is within the margin. Agreement between methods doesn't show that they're right.", "quantities": [{"quantity": "the polar phase's mean static permittivity", "methods_and_checks": ["DFT, for one domain at 0 K, from structures that the learned potential PET-MAD proposed. Each functional has its own relaxations. Against measurements, the static permittivity of stress-free cells in r²SCAN+rVV10 had errors of −31 to +145% (8 values) in HfO2 and its alloys and −11 to +27% (6 values) in ZrO2 and its alloys."], "members": [{"member": "Mg", "r²SCAN+rVV10": 25.8, "r²SCAN": 26.9, "PBEsol": 27.1, "LDA": 25.1, "HSE06": 25.9}, {"member": "Ca", "r²SCAN+rVV10": 25.8, "r²SCAN": 27.0, "PBEsol": 27.1, "LDA": 25.1, "HSE06": 26.0}, {"member": "Sr", "r²SCAN+rVV10": 26.4, "r²SCAN": 27.8, "PBEsol": 27.7, "LDA": 25.6, "HSE06": 27.0}, {"member": "Ba", "r²SCAN+rVV10": 27.6, "r²SCAN": 29.7, "PBEsol": 28.9, "LDA": 26.6, "HSE06": 28.7}, {"member": "Zn", "r²SCAN+rVV10": 26.2, "r²SCAN": 27.4, "PBEsol": 27.5, "LDA": 25.5, "HSE06": 26.4}], "agreement": {"margin": 0.3, "all methods": {"on_each_member's_sign": {"agree": 5, "disagree": 0}, "on_each_pair's_order": {"agree": 8, "disagree": 0, "too_close_to_tell": 2}}, "r²SCAN against r²SCAN+rVV10": {"on_each_member's_sign": {"agree": 5, "disagree": 0}, "on_each_pair's_order": {"agree": 8, "disagree": 0, "too_close_to_tell": 2}, "mean_difference": 1.4, "mean_absolute_difference_as_percent_of_the_mean_size": 5.3, "mean_absolute_difference_in_changes_between_members_as_percent_of_their_mean_size": 52.4}, "PBEsol against r²SCAN+rVV10": {"on_each_member's_sign": {"agree": 5, "disagree": 0}, "on_each_pair's_order": {"agree": 8, "disagree": 0, "too_close_to_tell": 2}, "mean_difference": 1.3, "mean_absolute_difference_as_percent_of_the_mean_size": 4.9, "mean_absolute_difference_in_changes_between_members_as_percent_of_their_mean_size": 0.0}, "LDA against r²SCAN+rVV10": {"on_each_member's_sign": {"agree": 5, "disagree": 0}, "on_each_pair's_order": {"agree": 8, "disagree": 0, "too_close_to_tell": 2}, "mean_difference": -0.78, "mean_absolute_difference_as_percent_of_the_mean_size": 3.0, "mean_absolute_difference_in_changes_between_members_as_percent_of_their_mean_size": 16.7}, "HSE06 against r²SCAN+rVV10": {"on_each_member's_sign": {"agree": 5, "disagree": 0}, "on_each_pair's_order": {"agree": 8, "disagree": 0, "too_close_to_tell": 2}, "mean_difference": 0.44, "mean_absolute_difference_as_percent_of_the_mean_size": 1.7, "mean_absolute_difference_in_changes_between_members_as_percent_of_their_mean_size": 57.1}}}, {"quantity": "the polar phase's e33, in C/m²", "methods_and_checks": ["DFT, for one domain at 0 K, from structures that the learned potential PET-MAD proposed. Each functional has its own relaxations. Signs are for an axis along the polarisation, as counted from the fluorite structure. This quantity wasn't checked against measurements in HfO2 or ZrO2."], "members": [{"member": "Mg", "r²SCAN+rVV10": -1.77, "r²SCAN": -1.72, "PBEsol": -1.63, "LDA": -1.8, "HSE06": -1.67}, {"member": "Ca", "r²SCAN+rVV10": -1.76, "r²SCAN": -1.7, "PBEsol": -1.61, "LDA": -1.8, "HSE06": -1.66}, {"member": "Sr", "r²SCAN+rVV10": -1.88, "r²SCAN": -1.86, "PBEsol": -1.71, "LDA": -1.9, "HSE06": -1.89}, {"member": "Ba", "r²SCAN+rVV10": -2.11, "r²SCAN": -2.28, "PBEsol": -1.89, "LDA": -2.12, "HSE06": -1.93}, {"member": "Zn", "r²SCAN+rVV10": -1.81, "r²SCAN": -1.77, "PBEsol": -1.66, "LDA": -1.83, "HSE06": -1.73}], "agreement": {"margin": 0.015, "all methods": {"on_each_member's_sign": {"agree": 5, "disagree": 0}, "on_each_pair's_order": {"agree": 9, "disagree": 0, "too_close_to_tell": 1}}, "r²SCAN against r²SCAN+rVV10": {"on_each_member's_sign": {"agree": 5, "disagree": 0}, "on_each_pair's_order": {"agree": 9, "disagree": 0, "too_close_to_tell": 1}, "mean_difference": 0.0, "mean_absolute_difference_as_percent_of_the_mean_size": 3.6, "mean_absolute_difference_in_changes_between_members_as_percent_of_their_mean_size": 60.5}, "PBEsol against r²SCAN+rVV10": {"on_each_member's_sign": {"agree": 5, "disagree": 0}, "on_each_pair's_order": {"agree": 9, "disagree": 0, "too_close_to_tell": 1}, "mean_difference": 0.166, "mean_absolute_difference_as_percent_of_the_mean_size": 8.9, "mean_absolute_difference_in_changes_between_members_as_percent_of_their_mean_size": 22.2}, "LDA against r²SCAN+rVV10": {"on_each_member's_sign": {"agree": 5, "disagree": 0}, "on_each_pair's_order": {"agree": 9, "disagree": 0, "too_close_to_tell": 1}, "mean_difference": -0.024, "mean_absolute_difference_as_percent_of_the_mean_size": 1.3, "mean_absolute_difference_in_changes_between_members_as_percent_of_their_mean_size": 8.6}, "HSE06 against r²SCAN+rVV10": {"on_each_member's_sign": {"agree": 5, "disagree": 0}, "on_each_pair's_order": {"agree": 9, "disagree": 0, "too_close_to_tell": 1}, "mean_difference": 0.09, "mean_absolute_difference_as_percent_of_the_mean_size": 5.0, "mean_absolute_difference_in_changes_between_members_as_percent_of_their_mean_size": 49.4}}}, {"quantity": "the polar phase's d33 with its plane clamped, in pm/V", "methods_and_checks": ["DFT, for one domain at 0 K, from structures that the learned potential PET-MAD proposed. Each functional has its own relaxations. Signs are for an axis along the polarisation, as counted from the fluorite structure. This quantity wasn't checked against measurements in HfO2 or ZrO2."], "members": [{"member": "Mg", "r²SCAN+rVV10": -4.83, "r²SCAN": -4.68, "PBEsol": -4.59, "LDA": -4.92, "HSE06": -4.39}, {"member": "Ca", "r²SCAN+rVV10": -4.89, "r²SCAN": -4.69, "PBEsol": -4.62, "LDA": -5.0, "HSE06": -4.42}, {"member": "Sr", "r²SCAN+rVV10": -5.35, "r²SCAN": -5.28, "PBEsol": -5.0, "LDA": -5.43, "HSE06": -5.21}, {"member": "Ba", "note": "Its own record lists a doubt. The polar phase's softest strain has a modulus of 78 GPa in r²SCAN+rVV10, 64 GPa in r²SCAN, 74 GPa in PBEsol, 81 GPa in LDA and 49 GPa in HSE06, so the constants d that involve it are uncertain.", "r²SCAN+rVV10": -6.35, "r²SCAN": -6.92, "PBEsol": -5.79, "LDA": -6.44, "HSE06": -5.6}, {"member": "Zn", "r²SCAN+rVV10": -4.97, "r²SCAN": -4.87, "PBEsol": -4.72, "LDA": -5.05, "HSE06": -4.61}], "agreement": {"margin": 0.05, "all methods": {"on_each_member's_sign": {"agree": 5, "disagree": 0}, "on_each_pair's_order": {"agree": 8, "disagree": 0, "too_close_to_tell": 2}}, "r²SCAN against r²SCAN+rVV10": {"on_each_member's_sign": {"agree": 5, "disagree": 0}, "on_each_pair's_order": {"agree": 9, "disagree": 0, "too_close_to_tell": 1}, "mean_difference": -0.01, "mean_absolute_difference_as_percent_of_the_mean_size": 4.1, "mean_absolute_difference_in_changes_between_members_as_percent_of_their_mean_size": 46.3}, "PBEsol against r²SCAN+rVV10": {"on_each_member's_sign": {"agree": 5, "disagree": 0}, "on_each_pair's_order": {"agree": 9, "disagree": 0, "too_close_to_tell": 1}, "mean_difference": 0.334, "mean_absolute_difference_as_percent_of_the_mean_size": 6.3, "mean_absolute_difference_in_changes_between_members_as_percent_of_their_mean_size": 21.1}, "LDA against r²SCAN+rVV10": {"on_each_member's_sign": {"agree": 5, "disagree": 0}, "on_each_pair's_order": {"agree": 9, "disagree": 0, "too_close_to_tell": 1}, "mean_difference": -0.09, "mean_absolute_difference_as_percent_of_the_mean_size": 1.7, "mean_absolute_difference_in_changes_between_members_as_percent_of_their_mean_size": 2.0}, "HSE06 against r²SCAN+rVV10": {"on_each_member's_sign": {"agree": 5, "disagree": 0}, "on_each_pair's_order": {"agree": 9, "disagree": 0, "too_close_to_tell": 1}, "mean_difference": 0.432, "mean_absolute_difference_as_percent_of_the_mean_size": 8.2, "mean_absolute_difference_in_changes_between_members_as_percent_of_their_mean_size": 38.0}}}, {"quantity": "the tetragonal phase's mean static permittivity", "methods_and_checks": ["DFT, for one domain at 0 K, from structures that the learned potential PET-MAD proposed. Each functional has its own relaxations. Against measurements, the static permittivity of stress-free cells in r²SCAN+rVV10 had errors of −31 to +145% (8 values) in HfO2 and its alloys and −11 to +27% (6 values) in ZrO2 and its alloys."], "members": [{"member": "Mg", "note": "In HSE06 the tetragonal cell has distorted with the cell's own period, and only 77% of the Hf and Zr that could have eight bonds keep them. That can halve its permittivity. The other methods are in a less distorted form.", "r²SCAN+rVV10": 49.7, "r²SCAN": 57.7, "PBEsol": 52.4, "LDA": 45.2, "HSE06": 57.4}, {"member": "Ca", "r²SCAN+rVV10": 46.3, "r²SCAN": 56.7, "PBEsol": 47.4, "LDA": 39.5, "HSE06": 58.8}, {"member": "Sr", "r²SCAN+rVV10": 44.5, "r²SCAN": 64.3, "PBEsol": 47.9, "LDA": 39.6}, {"member": "Ba", "note": "In r²SCAN the tetragonal cell has distorted with the cell's own period, and only 73% of the Hf and Zr that could have eight bonds keep them. That can halve its permittivity. The other methods are in a less distorted form.", "r²SCAN+rVV10": 49.6, "r²SCAN": 69.1, "PBEsol": 57.5, "LDA": 40.9}, {"member": "Zn", "note": "In HSE06 the tetragonal cell has distorted with the cell's own period, and only 77% of the Hf and Zr that could have eight bonds keep them. That can halve its permittivity. The other methods are in a less distorted form.", "r²SCAN+rVV10": 50.0, "r²SCAN": 58.1, "PBEsol": 53.0, "LDA": 43.2, "HSE06": 58.8}], "agreement": {"margin": 0.5, "all methods": {"on_each_member's_sign": {"agree": 5, "disagree": 0}, "on_each_pair's_order": {"agree": 2, "disagree": 7, "too_close_to_tell": 1}}, "r²SCAN against r²SCAN+rVV10": {"on_each_member's_sign": {"agree": 5, "disagree": 0}, "on_each_pair's_order": {"agree": 4, "disagree": 3, "too_close_to_tell": 3}, "mean_difference": 13.2, "mean_absolute_difference_as_percent_of_the_mean_size": 27.4, "mean_absolute_difference_in_changes_between_members_as_percent_of_their_mean_size": 243.1}, "PBEsol against r²SCAN+rVV10": {"on_each_member's_sign": {"agree": 5, "disagree": 0}, "on_each_pair's_order": {"agree": 6, "disagree": 0, "too_close_to_tell": 4}, "mean_difference": 3.62, "mean_absolute_difference_as_percent_of_the_mean_size": 7.5, "mean_absolute_difference_in_changes_between_members_as_percent_of_their_mean_size": 99.3}, "LDA against r²SCAN+rVV10": {"on_each_member's_sign": {"agree": 5, "disagree": 0}, "on_each_pair's_order": {"agree": 6, "disagree": 0, "too_close_to_tell": 4}, "mean_difference": -6.34, "mean_absolute_difference_as_percent_of_the_mean_size": 13.2, "mean_absolute_difference_in_changes_between_members_as_percent_of_their_mean_size": 71.5}, "HSE06 against r²SCAN+rVV10": {"on_each_member's_sign": {"agree": 3, "disagree": 0}, "on_each_pair's_order": {"agree": 0, "disagree": 1, "too_close_to_tell": 2}, "mean_difference": 9.67, "mean_absolute_difference_as_percent_of_the_mean_size": 19.9, "mean_absolute_difference_in_changes_between_members_as_percent_of_their_mean_size": 129.7}}}, {"quantity": "the monoclinic phase's mean static permittivity", "methods_and_checks": ["DFT, for one domain at 0 K, from structures that the learned potential PET-MAD proposed. Each functional has its own relaxations. Against measurements, the static permittivity of stress-free cells in r²SCAN+rVV10 had errors of −31 to +145% (8 values) in HfO2 and its alloys and −11 to +27% (6 values) in ZrO2 and its alloys."], "members": [{"member": "Mg", "r²SCAN+rVV10": 20.3, "r²SCAN": 20.6, "PBEsol": 21.1, "LDA": 19.9, "HSE06": 19.8}, {"member": "Ca", "r²SCAN+rVV10": 20.3, "r²SCAN": 20.7, "PBEsol": 21.2, "LDA": 20.0, "HSE06": 19.9}, {"member": "Sr", "r²SCAN+rVV10": 20.7, "r²SCAN": 21.1, "PBEsol": 21.5, "LDA": 20.2, "HSE06": 20.3}, {"member": "Ba", "r²SCAN+rVV10": 21.3, "r²SCAN": 21.9, "PBEsol": 22.2, "LDA": 20.8, "HSE06": 22.4}, {"member": "Zn", "r²SCAN+rVV10": 20.6, "r²SCAN": 21.0, "PBEsol": 21.5, "LDA": 20.3, "HSE06": 20.1}], "agreement": {"margin": 0.2, "all methods": {"on_each_member's_sign": {"agree": 5, "disagree": 0}, "on_each_pair's_order": {"agree": 6, "disagree": 0, "too_close_to_tell": 4}}, "r²SCAN against r²SCAN+rVV10": {"on_each_member's_sign": {"agree": 5, "disagree": 0}, "on_each_pair's_order": {"agree": 8, "disagree": 0, "too_close_to_tell": 2}, "mean_difference": 0.42, "mean_absolute_difference_as_percent_of_the_mean_size": 2.0, "mean_absolute_difference_in_changes_between_members_as_percent_of_their_mean_size": 25.0}, "PBEsol against r²SCAN+rVV10": {"on_each_member's_sign": {"agree": 5, "disagree": 0}, "on_each_pair's_order": {"agree": 8, "disagree": 0, "too_close_to_tell": 2}, "mean_difference": 0.86, "mean_absolute_difference_as_percent_of_the_mean_size": 4.2, "mean_absolute_difference_in_changes_between_members_as_percent_of_their_mean_size": 12.5}, "LDA against r²SCAN+rVV10": {"on_each_member's_sign": {"agree": 5, "disagree": 0}, "on_each_pair's_order": {"agree": 7, "disagree": 0, "too_close_to_tell": 3}, "mean_difference": -0.4, "mean_absolute_difference_as_percent_of_the_mean_size": 1.9, "mean_absolute_difference_in_changes_between_members_as_percent_of_their_mean_size": 25.0}, "HSE06 against r²SCAN+rVV10": {"on_each_member's_sign": {"agree": 5, "disagree": 0}, "on_each_pair's_order": {"agree": 7, "disagree": 0, "too_close_to_tell": 3}, "mean_difference": -0.14, "mean_absolute_difference_as_percent_of_the_mean_size": 2.8, "mean_absolute_difference_in_changes_between_members_as_percent_of_their_mean_size": 137.5}}}]}